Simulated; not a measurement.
{"material": "amorphous Ge₇Se₆₉Te₂₄", "family": "selector and phase-change alloys", "design": {"base": "Se", "second": "Ge", "second_percent": 7, "third": "Te", "third_percent": 24, "fourth": null, "fourth_percent": 0}, "nominal_atomic_percent": {"Ge": 7.0, "Se": 69.0, "Te": 24.0}, "method": "One cell of this glass, which learned potentials quenched from the melt and DFT then relaxed. One cell's values scatter about the glass's. The melts were cooled under a load, which was chosen to bring six trial glasses near their measured densities. So fast a quench leaves more disorder than a real glass has, and the composition may really crystallise or unmix. VASP then calculated the cells in r²SCAN+rVV10 at one k-point, without spin. A cell counts as relaxed if no force is over 0.15 eV/Å. A learned potential proposes how the ions follow a strain or a field, and directions in which it slides are pinned. That can leave one cell's modulus a fifth too high. The moduli are Voigt's averages, an upper bound. Neighbours are counted within 0.4 Å of the sum of their covalent radii but not across four-membered rings, and their means are over the atoms. The mean bond length averages each kind of bond's median. The formation energy is from the elements' crystals and molecules, whose runs had their own cutoff and k-meshes, with no correction. The electrons' responses are plain r²SCAN's. The spectrum is of independent electrons on a finer mesh, with the empty bands raised by HSE06's shift. Tauc's line is fitted where α is 100,000 to 400,000 per cm. The index is at 1550 nm, from that spectrum alone. The index leaves out the defects' absorption, below the Tauc gap or under 0.25 eV in r²SCAN. A nearly gapless cell's index can be a fifth from the others'.", "check_against_measurements": {"summary": "Against measurements on chalcogenide films and glasses, this method's mean error, and its root-mean-square error in a change, were: density 3% low and 4% (32 cases, and 1 with no value); Young's modulus 14% low and 20% (32 cases); index 7% high and 11% (18 cases); dielectric constant κ 4% high and 24% (8 cases, and 2 with no value); Tauc gap 22% low and 29% (27 cases). Over amorphous materials of all sorts, they were 1% high and 2% for 50 bond lengths, and 1% high and 13% for 53 coordination numbers. Between like materials the Tauc gap did no better than predicting no change. There were too few cases to judge dielectric constant κ. No formation energy or thermal conductivity was compared.", "properties": {"density": {"bar": "met", "least_change_taken_as_resolved": "10%"}, "Young's modulus": {"bar": "missed, with an error in a change of 20%, against a bar of 13% and 44% for predicting no change", "least_change_taken_as_resolved": "22%"}, "refractive index": {"bar": "missed, with an error in a change of 11%, against a bar of 3.5% and 22% for predicting no change", "least_change_taken_as_resolved": "13%"}, "mean bond length": {"bar": "missed, with an error in a change of 2.7% among films, against a bar of 2% and 22% for predicting no change", "least_change_taken_as_resolved": "4%"}, "mean coordination number": {"bar": "missed, with an error in a change of 13% (15% among films), against a bar of 10% and 69% for predicting no change", "least_change_taken_as_resolved": "17%"}}, "failed": {"Tauc gap, between like materials": "an error in a change of 29%, against a bar of 9% and 24% for predicting no change"}}, "atoms_in_the_cell": {"Ge": 7, "Se": 69, "Te": 24}, "density_g_per_cm3": 4.694, "youngs_modulus_gpa": 16.434, "mean_coordination": 2.24, "mean_bond_length_angstrom": 2.495, "formation_energy_ev_per_atom": 0.032, "bulk_modulus_gpa": 12.034, "shear_modulus_gpa": 6.458, "failures": [], "structure_from_the_learned_potential": {"cubic_cell_side_angstrom": 14.717, "positions_angstrom": {"Ge": [[12.592, 12.373, 10.049], [7.486, 0.855, 4.386], [12.107, 4.219, 4.954], [0.667, 13.107, 8.054], [7.034, 0.686, 12.105], [9.052, 3.967, 5.277], [3.345, 10.749, 8.711]], "Se": [[7.459, 4.446, 6.948], [6.398, 11.381, 0.804], [7.734, 0.495, 0.992], [5.323, 6.001, 4.401], [2.009, 4.573, 11.505], [4.956, 9.089, 6.721], [10.757, 13.077, 11.312], [4.384, 3.058, 5.91], [5.622, 10.989, 9.443], [9.867, 8.865, 14.157], [2.351, 12.723, 9.668], [0.092, 10.211, 0.998], [5.407, 0.171, 3.405], [11.649, 8.415, 2.401], [10.338, 5.726, 4.381], [1.562, 7.463, 5.854], [9.101, 13.878, 3.655], [0.952, 7.769, 12.702], [4.23, 9.444, 1.594], [13.846, 4.68, 6.504], [12.82, 3.607, 9.518], [12.526, 8.204, 6.12], [5.001, 0.184, 11.042], [10.441, 12.896, 7.605], [2.68, 8.589, 9.702], [0.099, 0.073, 2.549], [4.185, 8.604, 13.382], [12.868, 3.468, 2.829], [14.216, 12.693, 12.988], [2.684, 12.666, 3.118], [7.926, 13.263, 12.741], [2.462, 8.064, 2.305], [4.98, 13.204, 0.08], [4.655, 12.606, 6.316], [9.346, 6.753, 0.409], [12.264, 0.283, 5.31], [14.679, 10.939, 7.277], [0.968, 5.317, 5.135], [9.01, 5.722, 8.241], [0.193, 0.949, 14.159], [1.771, 4.578, 9.089], [6.655, 11.88, 3.167], [2.287, 0.93, 13.034], [8.279, 1.906, 10.435], [6.146, 9.808, 13.008], [14.218, 3.118, 13.658], [10.804, 2.739, 6.338], [8.001, 2.953, 3.448], [7.129, 6.844, 1.045], [1.361, 2.404, 8.353], [7.109, 2.051, 14.079], [2.23, 10.627, 6.54], [11.071, 8.091, 10.537], [4.039, 5.649, 11.701], [11.068, 0.424, 3.31], [10.063, 10.842, 4.961], [13.298, 11.88, 0.267], [13.641, 5.488, 10.632], [7.193, 8.461, 6.575], [11.377, 1.022, 14.326], [11.822, 11.076, 8.214], [13.791, 6.272, 0.962], [7.461, 0.719, 6.761], [13.928, 10.928, 11.415], [7.327, 5.78, 11.553], [1.323, 14.446, 6.16], [10.18, 8.896, 6.178], [13.731, 14.306, 9.24], [11.907, 6.343, 11.957]], "Te": [[0.442, 2.419, 3.389], [12.038, 2.106, 11.559], [7.216, 7.621, 3.59], [9.727, 3.626, 11.667], [7.216, 7.205, 9.2], [5.214, 12.186, 11.678], [2.249, 9.982, 12.289], [3.594, 5.722, 2.534], [3.496, 7.099, 7.587], [2.617, 12.431, 0.597], [14.148, 13.319, 4.62], [8.797, 12.761, 9.569], [5.761, 3.835, 11.0], [3.528, 2.511, 14.595], [1.53, 4.531, 0.065], [3.619, 1.383, 7.679], [13.644, 8.279, 14.284], [3.907, 2.256, 3.5], [13.372, 9.321, 4.008], [9.75, 13.94, 14.647], [8.866, 8.65, 11.759], [9.598, 10.091, 2.529], [4.38, 10.811, 3.896], [7.117, 12.877, 6.627]]}}, "structure_relaxed_by_dft": {"cubic_cell_side_angstrom": 14.722, "positions_angstrom": {"Ge": [[12.173, 12.327, 10.321], [7.676, 0.731, 4.443], [12.301, 4.005, 5.021], [0.302, 13.028, 8.396], [6.69, 1.383, 11.859], [9.249, 3.922, 5.373], [2.857, 10.829, 9.222]], "Se": [[7.708, 4.757, 6.962], [6.572, 11.04, 0.087], [6.334, 1.865, 0.686], [5.772, 6.009, 4.204], [2.261, 3.686, 11.145], [4.731, 8.913, 6.794], [10.338, 13.196, 11.477], [4.854, 3.166, 5.772], [5.201, 11.149, 9.312], [10.33, 9.009, 13.881], [1.976, 12.892, 10.047], [0.528, 9.872, 1.211], [5.654, 0.014, 3.391], [11.764, 8.417, 2.394], [10.62, 5.567, 4.349], [1.787, 7.092, 6.101], [9.29, 13.777, 3.696], [1.49, 6.488, 13.88], [4.343, 9.257, 1.319], [14.084, 4.447, 6.489], [13.044, 3.404, 9.699], [12.562, 8.1, 6.126], [4.687, 0.44, 10.964], [10.191, 13.059, 7.759], [1.976, 8.938, 10.364], [0.285, 14.455, 2.771], [4.922, 8.231, 12.687], [13.032, 3.099, 2.93], [0.016, 12.019, 12.921], [3.114, 12.434, 3.178], [7.761, 14.252, 12.939], [2.775, 8.083, 2.682], [5.245, 13.088, 14.663], [4.778, 12.222, 6.092], [9.545, 6.979, 0.078], [12.356, 0.098, 5.534], [14.408, 10.852, 7.559], [1.145, 5.113, 5.025], [9.247, 6.247, 8.073], [14.021, 1.006, 14.264], [1.83, 4.415, 8.802], [7.028, 11.871, 2.871], [1.23, 0.696, 12.994], [8.133, 2.292, 10.131], [6.405, 10.103, 12.549], [13.361, 3.11, 13.483], [10.95, 2.645, 6.486], [8.183, 2.857, 3.56], [7.371, 7.445, 0.811], [1.762, 2.271, 7.854], [6.408, 3.153, 13.458], [2.014, 10.463, 7.004], [11.421, 8.138, 10.148], [3.498, 5.608, 11.604], [11.281, 0.282, 3.462], [10.215, 10.842, 4.958], [13.794, 11.484, 0.309], [13.837, 5.277, 10.874], [7.066, 8.953, 6.432], [10.44, 1.892, 0.025], [11.497, 11.157, 8.34], [13.619, 5.942, 1.682], [7.517, 0.449, 6.793], [13.51, 10.674, 11.422], [7.325, 6.115, 11.271], [1.223, 14.137, 6.444], [10.223, 8.798, 6.065], [13.341, 14.266, 9.481], [12.056, 6.457, 11.762]], "Te": [[0.644, 2.117, 3.487], [11.726, 2.195, 11.625], [7.506, 7.846, 3.39], [9.466, 4.078, 11.345], [7.414, 7.767, 8.911], [5.181, 12.563, 11.501], [2.679, 9.452, 12.745], [3.875, 5.761, 2.568], [3.832, 6.591, 7.628], [2.894, 12.53, 0.644], [14.235, 13.083, 4.875], [8.419, 12.792, 9.573], [5.54, 4.505, 10.44], [2.874, 2.496, 13.926], [1.048, 4.271, 0.567], [4.198, 1.565, 7.633], [14.092, 7.735, 0.045], [4.202, 2.175, 3.523], [13.476, 9.268, 4.085], [8.555, 0.453, 0.496], [9.341, 8.898, 11.463], [9.747, 10.203, 2.512], [4.984, 10.599, 3.624], [7.196, 12.542, 6.583]]}}, "run_times": ["melt and quench on a learned NEP in LAMMPS, and an anneal on PET-MAD-S 1.6, 6 runs (100 atoms): 1,027 to 1,449 s each on 4 vCPUs (AMD EPYC).", "r²SCAN+rVV10 relaxation in VASP, 6 runs (100 atoms): 998 to 3,173 s each on 16 vCPUs (AMD EPYC, Intel Xeon).", "r²SCAN response to a field in VASP, 3 runs (100 atoms): 2,093 to 3,437 s each on 16 vCPUs (AMD EPYC, Intel Xeon).", "r²SCAN+rVV10 force constants in VASP, 3 runs (100 atoms): 523 to 1,073 s each on 16 vCPUs (AMD EPYC).", "r²SCAN+rVV10 elastic constants in VASP, 6 runs (100 atoms): 803 to 2,254 s each on 16 vCPUs (AMD EPYC, Intel Xeon).", "HSE06 levels in VASP, 4 runs (100 atoms): 139 to 1,224 s each on 16 vCPUs (AMD EPYC, Intel Xeon).", "r²SCAN optical spectrum in VASP, 4 runs (100 atoms): 715 to 924 s each on 16 vCPUs (AMD EPYC, Intel Xeon).", "r²SCAN response to a field in VASP, with no result: 195 s on 16 vCPUs (AMD EPYC)."]}